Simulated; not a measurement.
{"material": "amorphous SiO₂/largely crystalline HfO₂ with an oxide layer of 75% In and 25% Ti", "family": "dipole layers between amorphous silica and largely crystalline hafnia", "design": {"dopant": "In", "codopant": "Ti", "share": 25}, "added_cations_1e14_per_cm2": {"In": 5.44, "Ti": 1.81}, "method": "Learned potentials made this structure. NEP89 quenched the two films, and PET-MAD relaxed them, and then, with every mass set to 25 u, melted the middle of the stack at 5000 K, held it at 3200 K for 4.5 ps, cooled it to 1400 K in 9 ps and then to 100 K, and relaxed it. r²SCAN at 500 eV (PAW, Γ point, dipole correction) then relaxed it for up to 12 steps, towards 0.12 eV/Å. Atoms tagged 0 stayed where the potentials put them, and those tagged 2 moved as one body. The undoped stacks' and crystalline oxides' values were calculated beforehand in the DFT code, with the same PAW files. A threshold shift is the vacuum step of a blank, which is the same stack with a layer of HfO₂, less this stack's.", "check_against_measurements": "This method missed its check: for six elements, differences between mean shifts were 0.32 V off, where 0.25 was allowed and predicting no change gives 0.44. That supports a large change's direction, and not its size. The other quantities are unchecked. No measured shift was compared for In. Measured with Ti alone, in other stacks: about +0.25 V for 1 nm of its oxide (Maeng et al., Applied Physics Letters 96, 082905, 2010).", "limits": "There is no silicon channel, gate metal or fixed charge, and the layer was put at the interface by hand. The potentials have no explicit long-range electrostatics. PET-MAD's energies favour large dipoles more than r²SCAN's do, so it probably exaggerates differences between layers. The slab's free faces can set its gap. The melt's height is fixed by an assumed volume for each oxide, which the added thickness mostly repeats.", "note": "This is one small glass. Its step scatters from glass to glass by 0.6 to 1.2 V, depending on the layer, so only the mean of many is a prediction. A state's shares are as the DFT code divides it among the atoms, and another division would give other shares.", "zero_of_the_shifts": "The blank only adds HfO₂ to HfO₂, which should shift nothing, yet its vacuum step lies 0.26 ± 0.05 V from that of the stack with no layer, for an unknown cause. So the zero of these shifts is unsure by about that much, and those from the blank were mostly more negative than the measured ones. This layer's mean shift is negative from the blank and positive from the stack with no layer, so the calculation doesn't show which way it moves a threshold.", "threshold_shift_of_all_cells_V": {"mean": -0.043, "standard_error": 0.065, "cells": 127, "mean_from_the_stack_with_no_layer": 0.22}, "r2SCAN": {"vacuum_step_hafnia_less_silica_eV": -1.391, "slab_gap_eV": 2.82, "highest_filled_state_shares": {"O": 0.95, "Si": 0.0, "Hf": 0.01, "Ti": 0.0, "In": 0.03}, "lowest_empty_state_shares": {"O": 0.5, "Si": 0.01, "Hf": 0.06, "Ti": 0.02, "In": 0.4}, "threshold_shift_V": -0.005, "largest_force_left_eV_per_angstrom": 0.085, "dopants": {"In": {"effective_coordination_number": 4.64, "oxygen_bond_angstrom": 2.138, "share_of_its_oxygens_on_Si": 0.22, "share_of_its_oxygens_on_Hf": 0.7}, "Ti": {"effective_coordination_number": 3.92, "oxygen_bond_angstrom": 1.844, "share_of_its_oxygens_on_Si": 0.0, "share_of_its_oxygens_on_Hf": 0.75}}, "Si_O_Si_bridges": 46, "oxygens_on_one_Si": 4, "O_O_bonds": 0}, "structure_from_the_learned_potentials": {"cell_angstrom": [10.5, 10.5, 29.0], "elements": "O O Si O Si O O O O O Si Si O O O O O O O Si O O Si O O O O O Si O O O O Si O Si O Si O O Si O O O Si O O O Si O Si Si Si Si Si O O O O O O O O O Si Si Si Si O Si O Si O O O Hf O O O O O O O Hf Hf O O O O O Hf Hf O O O O O O Hf Hf O O Hf O Hf O O Hf Hf O Hf Hf O O Hf O Hf O O Hf O O O O O O Hf O Hf O O Hf O O O Hf O Hf Hf O O Hf Hf O Ti In O O O O In In O O In In In O O O O O Ti O O", "tags": "111011001000011111000100110010101011101010011011010000000011000001111111212212121112222111212211112111111221122112221222212122221122111211222112111111111111111111111", "positions_angstrom": [[2.77, 8.036, 16.564], [10.238, 4.662, 9.5], [1.997, 0.589, 9.512], [2.556, 7.418, 8.691], [10.252, 1.113, 11.532], [7.394, 1.851, 13.024], [2.048, 0.667, 7.864], [3.734, 3.728, 5.931], [1.658, 9.536, 9.798], [0.396, 8.59, 7.647], [4.088, 7.032, 8.341], [5.14, 9.681, 6.812], [4.251, 5.845, 7.254], [2.455, 1.015, 12.884], [3.938, 9.396, 11.681], [8.389, 4.163, 12.484], [0.239, 7.316, 9.931], [0.864, 5.456, 11.69], [7.866, 5.01, 7.542], [4.957, 4.532, 6.615], [5.914, 10.472, 8.014], [9.001, 1.85, 10.754], [1.022, 4.642, 8.505], [4.654, 8.32, 7.551], [6.229, 8.948, 10.108], [8.276, 10.452, 9.204], [7.579, 8.41, 7.842], [7.849, 2.363, 8.281], [8.713, 2.77, 13.2], [9.134, 9.117, 5.77], [10.158, 2.107, 12.859], [1.551, 3.405, 7.593], [7.331, 4.162, 9.918], [1.189, 8.236, 8.995], [6.328, 10.181, 12.385], [10.238, 5.923, 10.57], [5.618, 7.554, 12.181], [7.139, 3.821, 8.361], [2.649, 3.371, 11.718], [9.204, 5.132, 5.399], [2.317, 4.849, 11.195], [6.347, 9.361, 5.736], [3.873, 10.435, 6.139], [2.265, 4.883, 9.552], [5.48, 9.082, 11.537], [7.524, 7.031, 5.655], [6.121, 5.238, 11.764], [0.836, 1.372, 10.344], [2.306, 0.413, 6.281], [3.304, 1.236, 10.237], [7.704, 5.474, 5.993], [7.001, 9.549, 8.837], [0.225, 5.644, 5.786], [2.143, 3.384, 6.051], [7.676, 8.526, 6.217], [5.615, 3.677, 7.832], [6.231, 4.824, 5.587], [2.024, 1.841, 5.547], [4.907, 6.614, 9.703], [6.522, 1.487, 10.446], [0.423, 7.21, 5.33], [0.58, 5.734, 7.38], [1.295, 9.807, 5.615], [1.266, 4.502, 5.222], [0.193, 8.676, 6.055], [4.987, 6.294, 11.304], [7.636, 4.934, 11.287], [7.936, 1.47, 9.636], [8.696, 6.139, 11.009], [6.262, 1.273, 12.033], [4.824, 1.94, 12.312], [3.27, 1.857, 11.78], [9.1, 6.975, 21.944], [8.695, 2.907, 17.334], [7.35, 9.728, 23.717], [5.603, 8.439, 23.337], [3.771, 0.373, 20.136], [2.104, 4.456, 21.754], [1.717, 7.811, 18.826], [3.854, 2.045, 23.776], [0.218, 3.256, 19.431], [7.21, 8.57, 19.516], [5.588, 0.68, 18.127], [9.106, 3.197, 23.342], [0.352, 0.612, 22.243], [5.608, 4.447, 21.757], [0.356, 2.046, 23.771], [3.639, 5.952, 14.944], [9.464, 8.329, 18.285], [5.637, 6.211, 18.066], [9.101, 8.44, 23.336], [8.927, 9.758, 19.636], [3.847, 9.73, 23.711], [7.351, 7.288, 23.764], [7.407, 5.836, 20.065], [10.11, 10.124, 12.082], [3.917, 5.453, 20.021], [3.942, 8.313, 20.016], [7.352, 5.856, 22.237], [7.191, 1.878, 18.315], [7.317, 0.527, 20.061], [10.121, 9.861, 15.71], [5.439, 9.768, 19.614], [0.285, 5.668, 20.092], [2.261, 9.534, 19.749], [3.849, 7.29, 23.763], [3.852, 4.485, 23.709], [3.696, 7.189, 18.335], [9.178, 4.567, 19.555], [0.348, 9.731, 23.708], [3.85, 5.859, 22.237], [9.303, 1.243, 16.073], [7.422, 3.289, 19.749], [7.356, 2.043, 23.778], [3.852, 0.612, 22.249], [0.354, 4.486, 23.705], [5.625, 10.013, 16.323], [5.606, 9.698, 21.759], [2.103, 6.978, 21.939], [5.606, 3.194, 23.344], [2.105, 1.726, 21.955], [3.606, 3.163, 15.715], [5.602, 6.972, 21.947], [1.67, 10.246, 17.903], [2.099, 9.702, 21.753], [9.104, 4.451, 21.754], [2.105, 3.197, 23.34], [5.605, 1.722, 21.962], [4.52, 4.781, 16.297], [0.357, 0.075, 20.143], [9.103, 1.726, 21.958], [7.354, 0.609, 22.25], [3.075, 5.34, 17.614], [1.785, 8.478, 13.93], [0.559, 6.984, 15.851], [2.101, 8.442, 23.333], [5.121, 8.943, 14.639], [5.842, 4.688, 19.516], [0.351, 5.861, 22.232], [7.356, 4.484, 23.712], [9.096, 9.701, 21.757], [7.484, 7.28, 18.008], [0.652, 8.544, 17.124], [0.352, 7.29, 23.759], [2.733, 1.835, 16.52], [0.686, 1.533, 18.525], [7.089, 8.32, 16.397], [3.504, 5.832, 11.735], [0.814, 1.831, 16.331], [5.888, 3.597, 17.705], [10.096, 8.916, 13.745], [2.057, 4.415, 19.441], [8.552, 7.627, 13.697], [8.616, 5.589, 17.757], [3.39, 9.864, 13.668], [7.925, 4.389, 16.135], [6.674, 7.497, 14.403], [9.129, 0.664, 18.149], [7.292, 0.794, 16.202], [2.64, 2.511, 18.261], [8.837, 2.964, 14.821], [6.383, 5.474, 15.359], [2.234, 7.107, 15.128], [4.962, 8.789, 17.83], [3.793, 0.42, 15.816]]}, "structure_after_r2SCAN": {"cell_angstrom": [10.5, 10.5, 29.0], "elements": "O O Si O Si O O O O O Si Si O O O O O O O Si O O Si O O O O O Si O O O O Si O Si O Si O O Si O O O Si O O O Si O Si Si Si Si Si O O O O O O O O O Si Si Si Si O Si O Si O O O Hf O O O O O O O Hf Hf O O O O O Hf Hf O O O O O O Hf Hf O O Hf O Hf O O Hf Hf O Hf Hf O O Hf O Hf O O Hf O O O O O O Hf O Hf O O Hf O O O Hf O Hf Hf O O Hf Hf O Ti In O O O O In In O O In In In O O O O O Ti O O", "tags": "111011001000011111000100110010101011101010011011010000000011000001111111212212121112222111212211112111111221122112221222212122221122111211222112111111111111111111111", "positions_angstrom": [[2.291, 8.436, 16.393], [10.222, 4.659, 9.49], [1.923, 0.608, 9.496], [2.556, 7.418, 8.691], [10.147, 1.142, 11.52], [7.282, 1.985, 12.961], [2.048, 0.667, 7.864], [3.734, 3.728, 5.931], [1.639, 9.546, 9.799], [0.396, 8.59, 7.647], [4.088, 7.032, 8.341], [5.14, 9.681, 6.812], [4.251, 5.845, 7.254], [2.233, 1.099, 12.718], [3.872, 9.55, 11.505], [8.408, 4.276, 12.331], [0.234, 7.324, 9.91], [0.796, 5.501, 11.679], [7.866, 5.01, 7.542], [4.957, 4.532, 6.615], [5.914, 10.472, 8.014], [8.913, 1.942, 10.761], [1.022, 4.642, 8.505], [4.654, 8.32, 7.551], [6.226, 8.946, 10.106], [8.245, 10.472, 9.249], [7.579, 8.41, 7.842], [7.849, 2.363, 8.281], [8.623, 2.894, 13.081], [9.134, 9.117, 5.77], [10.038, 2.123, 12.866], [1.551, 3.405, 7.593], [7.243, 4.213, 9.905], [1.189, 8.236, 8.995], [6.271, 10.242, 12.356], [10.197, 5.946, 10.528], [5.44, 7.671, 12.182], [7.139, 3.821, 8.361], [2.601, 3.462, 11.726], [9.204, 5.132, 5.399], [2.261, 4.926, 11.195], [6.347, 9.361, 5.736], [3.873, 10.435, 6.139], [2.245, 4.922, 9.554], [5.403, 9.178, 11.475], [7.524, 7.031, 5.655], [6.101, 5.371, 11.769], [0.704, 1.344, 10.293], [2.306, 0.413, 6.281], [3.192, 1.365, 10.172], [7.704, 5.474, 5.993], [7.001, 9.549, 8.837], [0.225, 5.644, 5.786], [2.143, 3.384, 6.051], [7.676, 8.526, 6.217], [5.615, 3.677, 7.832], [6.231, 4.824, 5.587], [2.024, 1.841, 5.547], [4.902, 6.638, 9.7], [6.439, 1.528, 10.417], [0.423, 7.21, 5.33], [0.58, 5.734, 7.38], [1.295, 9.807, 5.615], [1.266, 4.502, 5.222], [0.193, 8.676, 6.055], [4.923, 6.368, 11.301], [7.582, 5.062, 11.209], [7.875, 1.491, 9.645], [8.646, 6.248, 10.892], [6.161, 1.334, 12.004], [4.702, 1.946, 12.299], [3.164, 1.941, 11.718], [8.575, 7.472, 21.734], [8.141, 3.343, 17.12], [6.825, 10.224, 23.508], [5.078, 8.936, 23.128], [3.255, 0.815, 19.918], [1.58, 4.952, 21.544], [1.247, 8.183, 18.673], [3.329, 2.542, 23.566], [-0.255, 3.722, 19.158], [6.714, 9.036, 19.341], [5.138, 1.06, 17.908], [8.582, 3.693, 23.132], [-0.173, 1.108, 22.034], [5.083, 4.944, 21.547], [-0.169, 2.542, 23.561], [3.308, 6.326, 14.818], [8.974, 8.748, 18.159], [5.143, 6.575, 17.853], [8.576, 8.936, 23.126], [8.418, 10.229, 19.441], [3.322, 10.226, 23.502], [6.826, 7.784, 23.554], [6.903, 6.307, 19.834], [9.886, 10.152, 12.023], [3.392, 5.948, 19.816], [3.451, 8.759, 19.824], [6.827, 6.353, 22.028], [6.654, 2.367, 18.121], [6.808, 1.01, 19.863], [9.651, 10.136, 15.536], [4.941, 10.206, 19.412], [-0.248, 6.13, 19.894], [1.761, 9.952, 19.562], [3.324, 7.786, 23.554], [3.327, 4.981, 23.5], [3.232, 7.606, 18.154], [8.678, 4.994, 19.339], [-0.177, 10.227, 23.498], [3.326, 6.355, 22.028], [8.832, 1.521, 15.913], [6.943, 3.757, 19.573], [6.831, 2.54, 23.569], [3.328, 1.108, 22.04], [-0.171, 4.983, 23.495], [5.168, 10.396, 16.143], [5.081, 10.194, 21.549], [1.578, 7.474, 21.73], [5.082, 3.69, 23.134], [1.58, 2.222, 21.746], [3.159, 3.536, 15.49], [5.077, 7.468, 21.738], [1.135, 10.594, 17.728], [1.575, 10.198, 21.544], [8.579, 4.947, 21.544], [1.58, 3.694, 23.13], [5.08, 2.219, 21.753], [4.112, 5.096, 16.174], [-0.15, 0.564, 19.945], [8.578, 2.222, 21.748], [6.829, 1.105, 22.041], [2.568, 5.755, 17.392], [1.413, 8.582, 13.734], [0.088, 7.286, 15.731], [1.576, 8.938, 23.123], [4.712, 9.203, 14.507], [5.317, 5.118, 19.361], [-0.174, 6.357, 22.022], [6.832, 4.98, 23.502], [8.571, 10.197, 21.548], [7.014, 7.675, 17.894], [0.165, 8.871, 16.99], [-0.172, 7.787, 23.55], [2.28, 2.196, 16.291], [0.244, 1.963, 18.31], [6.655, 8.677, 16.255], [3.444, 5.911, 11.726], [0.341, 2.16, 16.139], [5.207, 3.914, 17.695], [9.699, 8.978, 13.692], [1.534, 4.926, 19.206], [8.201, 7.621, 13.793], [8.197, 6.028, 17.549], [3.052, 9.892, 13.426], [7.807, 4.882, 15.794], [6.255, 7.72, 14.364], [8.644, 1.096, 17.95], [6.824, 1.157, 15.963], [2.178, 2.882, 18.011], [8.641, 3.268, 14.672], [6.012, 5.718, 15.243], [1.818, 7.348, 15.055], [4.508, 9.165, 17.648], [3.372, 0.778, 15.685]]}, "run_times": ["melt and quench of 2 cells with the learned potential PET-MAD, 64 runs (165 atoms): 2,012 to 5,506 s each on 4 vCPUs (AMD EPYC, Intel Xeon).", "r²SCAN relaxation, 127 runs (165 atoms): 102 to 1,129 s each on 16 vCPUs (AMD EPYC, Intel Xeon).", "HSE06 single point, 4 runs (165 atoms): 474 to 1,427 s each on 16 vCPUs (AMD EPYC, Intel Xeon)."]}